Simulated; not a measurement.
{"material": "Pd₃P on O-terminated diamond(110)", "family": "contacts to diamond", "design": {"semiconductor": "diamond", "face": "(110)", "contact": "Pd3P", "termination": "O"}, "name": "Pd₃P on O-terminated diamond(110)", "semiconductor": "diamond", "semiconductor_face": "(110)", "contact": "Pd3P", "contact_structure": "relaxed from COD 1539070", "contact_space_group": "Pnma", "spin": "none, so any magnetic order is left out", "terminating_element": "O", "segregated_element": null, "method": "Periodic cells of alternating semiconductor and contact, each with two interfaces and its own orientation of the contact, which takes the strain. The learned potential PET-MAD chose each cell's endings and arrangement. Our DFT code then relaxed all but the semiconductor's middle in r²SCAN (PAW, 480 eV). A barrier joins r²SCAN's Fermi level to the bulk's HSE06 band edges through the electrostatic potential in that middle, with spin–orbit coupling in the valence edge. It and the interface energy are means of the cell's two interfaces. The interface energy is against the bulk semiconductor and the strained contact, whose strain energy is the learned potential's, at the chemical potentials given, which are in the middle of any range that is left free, and against the pure element for any added atoms. That with no reservoir has each cell at the potentials that favour it least, of those that the two crystals allow. A relaxation has settled once its forces are under 0.12 eV/Å and the next step promises under 0.03 eV, or once they are under 0.35 eV/Å and two steps have gained under 0.03 eV.", "check_against_measurements": {"summary": "This method failed its comparison with measurements on such contacts. Against published hole barriers of 38 contacts on bare or terminated diamond, it was 0.62 eV off (root mean square), and 0.31 eV too high on average. The difference between two contacts or terminations was 0.66 eV off, which ties with the 0.67 eV of predicting none. Compounds and interface energies are unchecked. That comparison came before terminated faces were made to keep their order, and a rerun of most of those cases was no better. The calculated gap is 5.30 eV, against a measured 5.47 (as quoted by Baumann and Nemanich, Journal of Applied Physics 83, 2072, 1998). So these values are this method's, and aren't known to be a real contact's.", "properties": {}}, "notes": ["with one cell, the barrier is that of the arrangement found, and another search could give a different one", "every interface is clean and at 0 K; the search lets the outer 3 to 4 Å of each crystal mix, which for a reactive metal can take up most or all of the contact, as that may be only 11 Å thick", "the search is short and can miss the lowest arrangement, and the barriers have no image lowering or band bending", "the k-mesh is shifted to leave out the zone's centre, so states at a band's very edge aren't sampled; a negative barrier means that the Fermi level lies in the band, and its size is rough", "VASP supplied the band edges' small steps from the k-mesh to the true extrema, and the spin–orbit shift", "each face has one terminating atom for each of its outer atoms, and the search favoured arrangements that keep that layer on it under the contact"], "electron_barrier_eV": 3.27, "hole_barrier_eV": 2.03, "hse06_band_gap_eV": 5.3, "interface_energy_J_per_m2": 1.64, "interface_energy_with_no_reservoir_J_per_m2": 1.8, "values_are": "means over the cells", "cells_without_a_result": 0, "barrier_standard_error_eV": 0.52, "barrier_standard_error_is": "from the 0.52 eV by which such a contact's cells usually scatter", "chemical_potentials_against_the_elements_eV": {"C": 0.0, "Pd": -0.35, "P": -1.04}, "cells": [{"contact_face": "(100)", "contact_strains_percent": [-3.5, -4.6], "area_angstrom2": 35.9, "formula": "C112O16P8Pd22", "electron_barrier_eV": 3.27, "hole_barrier_eV": 2.03, "interface_energy_J_per_m2": 1.64, "k_mesh": [6, 4, 1], "largest_force_eV_per_angstrom": 0.186, "relaxation_settled": true, "thickest_mixed_layer_angstrom": 0.0, "contact_atoms": 30, "contact_atoms_over_3.6_angstrom_from_the_semiconductors": 24, "structure_from_the_learned_potential": {"lattice_angstrom": [[5.035, 0.0, 0.0], [0.0, 7.121, 0.0], [0.595, -0.857, 33.128]], "species": ["P", "Pd", "Pd", "P", "Pd", "Pd", "Pd", "Pd", "P", "O", "O", "O", "O", "O", "O", "O", "O", "C", "C", "C", "C", "C", "C", "C", "C", "C", "C", "C", "C", "C", "C", "C", "C", "C", "C", "C", "C", "C", "C", "C", "C", "C", "C", "C", "C", "C", "C", "C", "C", "C", "C", "C", "C", "C", "C", "C", "C", "C", "C", "C", "C", "C", "C", "C", "C", "C", "C", "C", "C", "C", "C", "C", "C", "C", "C", "C", "C", "C", "C", "C", "C", "C", "C", "C", "C", "C", "C", "C", "C", "C", "C", "C", "C", "C", "C", "C", "C", "C", "C", "C", "C", "C", "C", "C", "C", "C", "C", "C", "C", "C", "C", "C", "C", "C", "C", "C", "C", "C", "C", "C", "C", "C", "C", "C", "C", "C", "C", "C", "C", "O", "O", "O", "O", "O", "O", "O", "O", "P", "Pd", "Pd", "Pd", "Pd", "P", "Pd", "Pd", "P", "Pd", "Pd", "Pd", "Pd", "P", "Pd", "Pd", "P", "Pd", "Pd", "Pd", "Pd"], "cartesian_positions_angstrom": [[4.55, -0.015, -15.377], [2.864, 3.511, -14.839], [1.626, 0.081, -14.507], [5.005, 3.519, -13.84], [3.873, 5.756, -13.577], [3.911, 1.327, -13.53], [1.363, 5.008, -12.942], [1.352, 2.206, -12.674], [3.832, 0.097, -11.517], [2.606, 6.527, -10.803], [0.042, 6.558, -10.801], [3.705, 1.447, -10.744], [1.183, 1.328, -10.675], [1.502, 4.599, -10.606], [2.254, 3.384, -10.591], [4.788, 3.385, -10.569], [3.998, 4.563, -10.564], [1.168, 1.847, -9.468], [0.075, 6.136, -9.448], [2.607, 6.133, -9.44], [3.685, 1.855, -9.404], [1.362, 5.288, -9.379], [4.919, 2.715, -9.34], [2.408, 2.713, -9.351], [3.878, 5.269, -9.343], [0.011, 7.121, -8.244], [2.522, 7.122, -8.239], [3.752, 0.869, -8.225], [1.233, 0.88, -8.23], [1.264, 4.441, -8.126], [2.502, 3.577, -8.131], [5.021, 3.571, -8.118], [3.785, 4.432, -8.113], [3.774, 1.766, -6.932], [1.259, 1.765, -6.936], [-0.008, 6.239, -6.935], [2.513, 6.236, -6.936], [1.251, 5.352, -6.9], [2.516, 2.654, -6.912], [3.77, 5.35, -6.9], [0.001, 2.648, -6.903], [0.0, 0.003, -5.671], [3.774, 0.884, -5.67], [2.515, -0.001, -5.674], [1.26, 0.888, -5.672], [1.253, 4.444, -5.647], [2.517, 3.554, -5.656], [-0.007, 3.55, -5.652], [3.775, 4.452, -5.648], [5.035, 6.232, -4.405], [2.518, 6.233, -4.405], [3.775, 1.778, -4.407], [0.002, 2.665, -4.396], [1.261, 1.774, -4.406], [1.259, 5.34, -4.398], [2.516, 2.67, -4.398], [3.775, 5.34, -4.397], [0.0, 0.0, -3.147], [3.777, 4.451, -3.147], [0.0, 3.561, -3.147], [3.777, 0.89, -3.147], [2.518, 0.0, -3.147], [1.259, 4.451, -3.147], [2.518, 3.561, -3.147], [1.259, 0.89, -3.147], [1.259, 1.78, -1.888], [0.0, 6.231, -1.888], [1.259, 5.341, -1.888], [0.0, 2.67, -1.888], [3.777, 1.78, -1.888], [2.518, 6.231, -1.888], [3.777, 5.341, -1.888], [2.518, 2.67, -1.888], [2.518, 3.561, -0.629], [1.259, 0.89, -0.629], [2.518, 0.0, -0.629], [1.259, 4.451, -0.629], [0.0, 3.561, -0.629], [3.777, 0.89, -0.629], [0.0, 0.0, -0.629], [3.777, 4.451, -0.629], [3.777, 5.341, 0.629], [2.518, 2.67, 0.629], [3.777, 1.78, 0.629], [2.518, 6.231, 0.629], [1.259, 5.341, 0.629], [0.0, 2.67, 0.629], [1.259, 1.78, 0.629], [0.0, 6.231, 0.629], [0.0, 0.0, 1.888], [3.777, 4.451, 1.888], [0.0, 3.561, 1.888], [3.777, 0.89, 1.888], [2.518, 0.0, 1.888], [1.259, 4.451, 1.888], [2.518, 3.561, 1.888], [1.259, 0.89, 1.888], [1.259, 1.78, 3.147], [0.0, 6.231, 3.147], [1.259, 5.341, 3.147], [0.0, 2.67, 3.147], [3.777, 1.78, 3.147], [2.518, 6.231, 3.147], [3.777, 5.341, 3.147], [2.518, 2.67, 3.147], [5.026, 0.011, 4.387], [1.258, 4.433, 4.379], [3.775, 4.432, 4.391], [2.514, 0.013, 4.393], [3.774, 0.908, 4.41], [-0.002, 3.547, 4.414], [1.252, 0.903, 4.412], [2.516, 3.547, 4.413], [1.248, 5.346, 5.593], [0.013, 6.215, 5.603], [2.531, 6.212, 5.612], [3.769, 5.342, 5.613], [3.795, 1.785, 5.707], [1.273, 1.788, 5.713], [5.017, 2.662, 5.719], [2.505, 2.658, 5.715], [1.156, 4.519, 6.826], [0.103, 7.066, 6.828], [2.623, 7.07, 6.839], [3.671, 4.495, 6.866], [1.341, 0.801, 6.892], [2.425, 3.652, 6.917], [4.962, 3.651, 6.93], [3.859, 0.827, 6.95], [1.034, 5.224, 8.047], [0.225, 6.391, 8.055], [3.522, 5.204, 8.084], [2.766, 6.416, 8.093], [3.828, 1.359, 8.156], [1.319, 1.209, 8.234], [4.986, 3.229, 8.291], [2.44, 3.247, 8.283], [1.206, 2.565, 8.991], [3.72, 0.5, 10.167], [3.688, 4.819, 10.428], [1.162, 1.368, 11.013], [1.18, 4.062, 11.055], [0.068, 6.295, 11.32], [3.436, 2.632, 11.998], [2.2, 6.306, 12.33], [0.515, 2.717, 12.862], [4.594, 4.908, 13.213], [4.633, 0.472, 13.235], [2.084, 1.35, 14.203], [2.09, 4.059, 14.187], [3.057, 6.263, 14.547], [4.768, 2.716, 15.119], [0.894, 6.25, 15.491], [2.606, 2.703, 16.067], [3.577, 0.492, 16.409], [3.573, 4.903, 16.433], [1.069, 4.058, 17.402], [1.024, 1.372, 17.365]]}, "structure_relaxed_in_r2scan": {"lattice_angstrom": [[5.035, 0.0, 0.0], [0.0, 7.121, 0.0], [0.62, -0.787, 33.195]], "species": ["P", "Pd", "Pd", "P", "Pd", "Pd", "Pd", "Pd", "P", "O", "O", "O", "O", "O", "O", "O", "O", "C", "C", "C", "C", "C", "C", "C", "C", "C", "C", "C", "C", "C", "C", "C", "C", "C", "C", "C", "C", "C", "C", "C", "C", "C", "C", "C", "C", "C", "C", "C", "C", "C", "C", "C", "C", "C", "C", "C", "C", "C", "C", "C", "C", "C", "C", "C", "C", "C", "C", "C", "C", "C", "C", "C", "C", "C", "C", "C", "C", "C", "C", "C", "C", "C", "C", "C", "C", "C", "C", "C", "C", "C", "C", "C", "C", "C", "C", "C", "C", "C", "C", "C", "C", "C", "C", "C", "C", "C", "C", "C", "C", "C", "C", "C", "C", "C", "C", "C", "C", "C", "C", "C", "C", "C", "C", "C", "C", "C", "C", "C", "C", "O", "O", "O", "O", "O", "O", "O", "O", "P", "Pd", "Pd", "Pd", "Pd", "P", "Pd", "Pd", "P", "Pd", "Pd", "Pd", "Pd", "P", "Pd", "Pd", "P", "Pd", "Pd", "Pd", "Pd"], "cartesian_positions_angstrom": [[4.521, -0.06, -15.438], [2.847, 3.482, -14.877], [1.576, 0.002, -14.53], [4.956, 3.467, -13.875], [3.82, 5.732, -13.589], [3.805, 1.276, -13.575], [1.311, 4.934, -12.963], [1.233, 2.099, -12.684], [3.816, 0.1, -11.537], [2.611, 6.59, -10.757], [0.014, 6.491, -10.858], [3.77, 1.482, -10.792], [1.201, 1.237, -10.615], [1.65, 4.647, -10.659], [2.114, 3.3, -10.654], [4.905, 3.49, -10.495], [3.885, 4.484, -10.489], [1.178, 1.82, -9.438], [0.071, 6.124, -9.485], [2.613, 6.154, -9.421], [3.7, 1.875, -9.446], [1.372, 5.29, -9.413], [4.936, 2.724, -9.337], [2.402, 2.706, -9.376], [3.875, 5.266, -9.336], [0.016, 7.121, -8.253], [2.533, 7.132, -8.229], [3.766, 0.886, -8.247], [1.241, 0.882, -8.214], [1.27, 4.44, -8.152], [2.506, 3.574, -8.148], [5.025, 3.568, -8.111], [3.788, 4.438, -8.101], [3.779, 1.77, -6.94], [1.256, 1.762, -6.925], [-0.002, 6.236, -6.944], [2.521, 6.24, -6.934], [1.261, 5.355, -6.924], [2.516, 2.654, -6.92], [3.776, 5.35, -6.898], [0.003, 2.659, -6.899], [0.002, 0.002, -5.677], [3.778, 0.887, -5.674], [2.519, 0.002, -5.671], [1.26, 0.886, -5.664], [1.259, 4.451, -5.662], [2.517, 3.556, -5.662], [0.001, 3.556, -5.649], [3.776, 4.451, -5.65], [5.035, 6.231, -4.41], [2.519, 6.232, -4.407], [3.777, 1.78, -4.409], [0.002, 2.669, -4.398], [1.259, 1.778, -4.405], [1.26, 5.342, -4.407], [2.517, 2.669, -4.404], [3.776, 5.34, -4.401], [0.0, 0.0, -3.147], [3.777, 4.451, -3.147], [0.0, 3.561, -3.147], [3.777, 0.89, -3.147], [2.518, 0.0, -3.147], [1.259, 4.451, -3.147], [2.518, 3.561, -3.147], [1.259, 0.89, -3.147], [1.259, 1.78, -1.888], [0.0, 6.231, -1.888], [1.259, 5.341, -1.888], [0.0, 2.67, -1.888], [3.777, 1.78, -1.888], [2.518, 6.231, -1.888], [3.777, 5.341, -1.888], [2.518, 2.67, -1.888], [2.518, 3.561, -0.629], [1.259, 0.89, -0.629], [2.518, 0.0, -0.629], [1.259, 4.451, -0.629], [0.0, 3.561, -0.629], [3.777, 0.89, -0.629], [0.0, 0.0, -0.629], [3.777, 4.451, -0.629], [3.777, 5.341, 0.629], [2.518, 2.67, 0.629], [3.777, 1.78, 0.629], [2.518, 6.231, 0.629], [1.259, 5.341, 0.629], [0.0, 2.67, 0.629], [1.259, 1.78, 0.629], [0.0, 6.231, 0.629], [0.0, 0.0, 1.888], [3.777, 4.451, 1.888], [0.0, 3.561, 1.888], [3.777, 0.89, 1.888], [2.518, 0.0, 1.888], [1.259, 4.451, 1.888], [2.518, 3.561, 1.888], [1.259, 0.89, 1.888], [1.259, 1.78, 3.147], [0.0, 6.231, 3.147], [1.259, 5.341, 3.147], [0.0, 2.67, 3.147], [3.777, 1.78, 3.147], [2.518, 6.231, 3.147], [3.777, 5.341, 3.147], [2.518, 2.67, 3.147], [5.032, 0.011, 4.388], [1.259, 4.44, 4.386], [3.775, 4.438, 4.408], [2.519, 0.014, 4.403], [3.778, 0.907, 4.408], [0.002, 3.555, 4.422], [1.257, 0.901, 4.42], [2.515, 3.551, 4.413], [1.24, 5.352, 5.588], [0.004, 6.222, 5.597], [2.523, 6.216, 5.631], [3.759, 5.351, 5.636], [3.793, 1.785, 5.697], [1.272, 1.786, 5.727], [5.018, 2.668, 5.731], [2.505, 2.661, 5.71], [1.16, 4.524, 6.822], [0.097, 7.065, 6.822], [2.628, 7.081, 6.86], [3.663, 4.5, 6.896], [1.332, 0.793, 6.926], [2.423, 3.638, 6.907], [4.963, 3.666, 6.964], [3.853, 0.844, 6.92], [1.149, 5.306, 7.977], [0.138, 6.304, 7.982], [3.388, 5.145, 8.141], [2.916, 6.486, 8.138], [3.831, 1.424, 8.098], [1.264, 1.184, 8.273], [5.024, 3.295, 8.336], [2.422, 3.199, 8.243], [1.218, 2.564, 9.022], [3.8, 0.573, 10.172], [3.723, 4.861, 10.448], [1.228, 1.397, 11.06], [1.214, 4.063, 11.076], [0.078, 6.327, 11.361], [3.456, 2.672, 12.017], [2.187, 6.313, 12.363], [0.512, 2.734, 12.924], [4.581, 4.928, 13.226], [4.615, 0.509, 13.253], [2.057, 1.358, 14.244], [2.068, 4.082, 14.218], [3.063, 6.282, 14.575], [4.774, 2.743, 15.159], [0.877, 6.265, 15.521], [2.589, 2.726, 16.106], [3.594, 0.529, 16.437], [3.585, 4.926, 16.464], [1.072, 4.081, 17.456], [1.037, 1.378, 17.427]]}}], "notes_on_the_results": {"notes": ["the search could add or remove atoms at the chemical potentials given, as if from a reservoir, and the interface energy includes what that gained; had the two crystals been their only source, with pure elements left over, the same cells would give 1.80 J/m², or less if those elements reacted in turn"]}, "run_times": ["structure search with the learned potential PET-MAD, 2 runs (158 to 243 atoms): 1,109 to 1,829 s each on 16 vCPUs (AMD EPYC).", "r²SCAN relaxation in our DFT code (158 atoms): 765 s on 16 vCPUs (AMD EPYC).", "r²SCAN single point in our DFT code (158 atoms): 396 s on 16 vCPUs (Intel Xeon)."]}